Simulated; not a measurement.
{"formula": "Fr2NaAmF6", "space_group": "Fm-3m", "property": "relaxed structure and formation energy", "method": {"name": "r²SCAN", "program": "dft", "known_error": "On compounds of Pa to Cm in our tests, with or without rVV10, it missed over 50 measured formation enthalpies by 0.07 to 0.08 eV per atom and 147 volumes by 2.2% on average."}, "notes": ["DFT took every step of the relaxation. No distortion of lower symmetry was looked for, except any that an order of spins or orbitals brings, so the crystal may be unstable against one.", "The values with spin–orbit coupling rest on a further run, with no atom moved and the spins started along c. All the others leave it out. With Pa to Cm we haven't tested the coupling's effect on the formation energy against measurement, and it can differ much between functionals and between programs.", "The hull is built from a list of measured and predicted phases of these elements, in the same method. Most of those were relaxed by a learned potential and then loosely by DFT, which in a few left the potential's cell as it was.", "The density takes Am's mass number as 243.", "Our list of phases has no other structure of this formula, so none was compared.", "Nearly all the compounds of Am and Fr from which the hull is built are copies of like elements' compounds, so a missing competing phase is likelier than usual.", "A partly filled 5f shell has several states in r²SCAN, and a calculation can end in one that is up to 0.1 eV per atom above the lowest, with another gap and another ranking of the magnetic orders. In our tests against measurement, r²SCAN bound trivalent americium too weakly, by about 0.8 eV for each Am atom, and tetravalent by 0.4. So it can make americium divalent where it really isn't.", "The moments on americium are the spins alone, without the orbital moment. In trivalent americium, the usual kind, the orbital moment cancels the spin, so americium may really have no moment.", "Francium and americium have no stable isotopes, so this crystal is radioactive.", "With spin–orbit coupling a gap in r²SCAN is usually too narrow, so it needn't be nearer the real one than the gap without.", "r²SCAN can choose the wrong magnetic order, or give one to a crystal that really has none."], "caution": "Some of these results are doubtful; see the notes after them.", "values": {"formation_energy_eV_per_atom": -3.338, "energy_above_hull_meV_per_atom": 5, "band_gap_eV": 0.84, "gap_is_direct": false, "least_direct_gap_eV": 0.85, "density_g_per_cm3": 6.89, "volume_Å3_per_atom": 19.91, "magnetic_order": "ferromagnetic", "kind_of_order_is_decided_in_this_method": false, "net_moment_μB_per_formula_unit": 6.0, "formation_energy_with_spin_orbit_eV_per_atom": -3.351, "band_gap_with_spin_orbit_eV": 0.63, "dimensions_of_bonding": 3, "is_polar": false, "nearest_neighbours_Å": {"Am–F": 2.28, "Na–F": 2.35, "Fr–F": 3.28}, "neighbours": {"Fr": "12 F at 3.28 Å [FrF₁₂ cuboctahedron]", "Na": "6 F at 2.35 Å [NaF₆ octahedron]", "Am": "6 F at 2.28 Å [AmF₆ octahedron]", "F": "1 Am at 2.28 Å, 1 Na at 2.35 Å and 4 Fr at 3.28 Å"}, "lowest_mixture_of_other_formulas": [{"formula": "Fr2AmF5", "space_group": "Pnma", "share_of_atoms": 0.8, "formation_energy_eV_per_atom": -3.441, "structure_is_by_analogy": true}, {"formula": "NaF", "space_group": "Fm-3m", "share_of_atoms": 0.2, "formation_energy_eV_per_atom": -2.951, "structure_is_from": "the Materials Project"}], "energy_above_that_mixture_meV_per_atom": 5}, "structure": {"cell": {"a": 9.269}, "sites": [["Fr", "8c", 0.25, 0.25, 0.25], ["Na", "4a", 0, 0, 0], ["Am", "4b", 0.5, 0.5, 0.5], ["F", "24e", 0.2536, 0, 0]], "relaxed_in": "r²SCAN", "before_relaxation": {"source": "a guess, made by putting other elements into another crystal's structure, with its cell estimated from like compounds, by learned potentials and a fit to DFT's volumes", "space_group": "Fm-3m", "cell": {"a": 9.256}, "sites": [["Fr", "8c", 0.25, 0.25, 0.25], ["Na", "4a", 0, 0, 0], ["Am", "4b", 0.5, 0.5, 0.5], ["F", "24e", 0.2509, 0, 0]]}}, "notes_on_the_results": {"notes": ["Through its 6 F, Na shares corners with 6 Am. Through its 6 F, Am shares corners with 6 Na. That count leaves out Fr.", "The formation energy is relative to bcc Fr (a calculated form, as the solid has never been made), bcc Na, distorted double hcp Am (antiferromagnetic in r²SCAN, unlike the real metal) and F₂ molecules.", "The relaxed crystal is itself among the listed phases, one built by analogy with a form of Cs₂NaCeF₆.", "The magnetic order is undecided, since the lowest states are too close to rank with confidence.", "A distortion to a lower symmetry strains the crystal by up to 0.9% and shifts atoms by up to 0.04 Å, which is averaged out in the structure that is given.", "The band gap is indirect, from Γ to L. Both edges of the gap belong to the majority spin. The least direct gap within one spin lies at L. r²SCAN puts the filled 5f levels of americium too high and the empty ones too low, so the real gap may be much wider than r²SCAN's, as it was by 1.5 to 2 eV in our tests of three dioxides.", "Spin–orbit coupling changes the gap by at most a third, and on average narrows the direct gaps by under a third of the least one, so the bands are taken not to be inverted by it."]}, "run_times": {"relaxation_and_ground_state": ["r²SCAN single point, 14 runs (spin-polarised): from 17 s (10 atoms, 5×5×5 k-mesh, light settings) to 56 s (10 atoms, 6×6×6 k-mesh) on 4 vCPUs (Intel Xeon), summing to 8.0 min.", "r²SCAN single point, 4 runs (20 atoms, spin-polarised): from 16 s (64 k-points, light settings) to 54 s (96 k-points) on 16 vCPUs (Intel Xeon), summing to 2.6 min.", "r²SCAN relaxation, 4 runs (spin-polarised): from 30 s (20 atoms, 60 k-points, 2 steps) to 96 s (20 atoms, 96 k-points, 5 steps) on 16 vCPUs, summing to 4.2 min.", "r²SCAN single point with band energies (10 atoms, 6×6×6 k-mesh, bands at 66 k-points, spin-polarised): 36 s on 16 vCPUs (Intel Xeon).", "r²SCAN single point with band energies, 2 runs (10 atoms, spin-polarised): 56 s (4×4×4 k-mesh, bands at 13 k-points) and 88 s (6×6×6 k-mesh, bands at 6 k-points) on 4 vCPUs (Intel Xeon).", "r²SCAN+SOC single point with band energies, 2 runs (10 atoms, 4×4×4 k-mesh): 47 s (bands at 13 k-points) and 4.4 min (with a search for the band edges over many further k-points) on 16 vCPUs.", "Together these used 4.1 vCPU-hours."]}}